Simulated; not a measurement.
{"formula": "HoIr3B2", "space_group": "P6/mmm", "property": "relaxed structure and formation energy", "method": {"name": "r²SCAN", "program": "our DFT code", "known_error": "On compounds of trivalent lanthanides with 4f in the core in our tests, it missed measured volumes by 1.5% and five formation enthalpies by 0.1 eV per atom on average. Its competing phases and elements may have used one too. Put on one zero, their energies agreed within 0.13 meV per atom in nine of ten, but about one magnetic run in fifty ended in another state."}, "notes": ["A learned potential took the relaxation's first steps, and DFT finished it. No distortion of lower symmetry was looked for, except any that an order of spins or orbitals brings, so the crystal may be unstable against one.", "The values with spin–orbit coupling rest on a further run, with no atom moved. All the others leave it out. In our tests on six compounds, our DFT code and VASP differed by 0.01 eV per atom on average in the coupling's effect on the formation energy. The coupling's change in the states at the Fermi level is from a coarse mesh of k-points, which in our tests left it up to 0.06 per eV per atom off.", "The hull is built from a list of measured and predicted phases of these elements, in the same method. Most of those were relaxed by a learned potential and then loosely by DFT, which in a few left the potential's cell as it was.", "The states at the Fermi level are averaged over about 0.1 eV.", "The formation energy is relative to hcp Ho (taken without spin, though weak 5d moments would lower it by about 20 meV per atom), fcc Ir and α-rhombohedral B.", "Our list of phases has no other structure of this formula, so none was compared.", "Ho is calculated as trivalent, with its 4f electrons held in the core, so their moment and levels are left out. Its PAW file is pslibrary's, regenerated with an added f projector that was set by agreement with VASP.", "Holding 4f in the core leaves false steps in formation energy from one lanthanide to the next. The energy above the hull mostly cancels these steps. A frozen 4f shell overstates the lanthanides' contraction. In our r²SCAN tests against measured cells, insulators' volumes were typically 2% too large with Pr or Nd and 1 to 2% too small with Dy to Tm, against 0.5% too large with Y, La or Lu.", "Its values with spin–orbit coupling are our DFT code's without it, plus the changes that VASP finds in r²SCAN, since our DFT code can't add it with our PAW files that hold 4f electrons in the core."], "structure": {"cell": {"a": 5.433, "c": 3.117}, "sites": [["Ho", "1a", 0, 0, 0], ["Ir", "3g", 0.5, 0, 0.5], ["B", "2c", "1/3", "2/3", 0]], "relaxed_in": "r²SCAN", "before_relaxation": {"source": "a calculated one from the Materials Project", "space_group": "P6/mmm", "cell": {"a": 5.423, "c": 3.149}, "sites": [["Ho", "1a", 0, 0, 0], ["Ir", "3g", 0.5, 0, 0.5], ["B", "2c", "1/3", "2/3", 0]]}}, "values": {"formation_energy_eV_per_atom": -0.773, "energy_above_hull_meV_per_atom": 3, "band_gap_eV": 0.0, "states_at_fermi_level_per_eV_per_atom": 0.28, "unenhanced_sommerfeld_coefficient_mJ_per_K2_per_mol_of_atoms": 0.65, "density_g_per_cm3": 15.91, "volume_Å3_per_atom": 13.28, "magnetic_order_without_4f_moments": "none", "formation_energy_with_spin_orbit_eV_per_atom": -0.752, "band_gap_with_spin_orbit_eV": 0.0, "states_at_fermi_level_with_spin_orbit_per_eV_per_atom": 0.31, "dimensions_of_bonding": 3, "is_polar": false, "nearest_neighbours_Å": {"Ir–B": 2.21, "Ho–Ho": 3.12}, "neighbours": {"Ho": "2 Ho at 3.12 Å, 12 Ir at 3.13 Å and 6 B at 3.14 Å", "Ir": "4 B at 2.21 Å, 6 Ir (4 at 2.72 and 2 at 3.12 Å) and 4 Ho at 3.13 Å", "B": "6 Ir at 2.21 Å and 3 Ho at 3.14 Å"}, "lowest_mixture_of_other_formulas": [{"formula": "Ho2Ir5B4", "space_group": "Fmmm", "share_of_atoms": 0.458, "formation_energy_eV_per_atom": -0.837, "structure_is_from": "OQMD"}, {"formula": "Ho2Ir9B6", "space_group": "P6/mmm", "share_of_atoms": 0.354, "formation_energy_eV_per_atom": -0.663, "structure_is_from": "Alexandria"}, {"formula": "Ho2Ir5B2", "space_group": "R-3m", "share_of_atoms": 0.188, "formation_energy_eV_per_atom": -0.842, "structure_is_by_analogy": true}], "energy_above_that_mixture_meV_per_atom": 3}, "notes_on_the_results": {"notes": ["No lower state came from starting with parallel spins.", "Its electrons could fill whole bands, but these overlap the next by at least 1.33 eV."]}, "run_times": {"relaxation_and_ground_state": ["The learned potential PET-OMat, first guess at the structure, which DFT may not use (6 atoms): 11 s on 4 vCPUs (Intel Xeon).", "Our DFT code, r²SCAN single point, 5 runs (6 atoms): from 5 s (539 k-points, light settings) to 11 s (200 k-points, spin-polarised) on 4 vCPUs (AMD EPYC), summing to 38 s.", "Our DFT code, r²SCAN relaxation, 2 runs (6 atoms): 9 s (588 k-points, 5 steps) and 12 s (1,296 k-points, 4 steps) on 4 vCPUs (AMD EPYC).", "Our DFT code, r²SCAN single point with band energies (6 atoms, 637 k-points, bands at 223 k-points): 12 s on 4 vCPUs (AMD EPYC)."]}}